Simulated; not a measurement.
{"formula": "Zr2Co3Pt", "space_group": "R-3m", "property": "Bader charges", "method": {"name": "r²SCAN, with Bader's analysis of the density", "program": "our DFT code", "known_error": "In our tests on over 100 crystals, our DFT code's and VASP's mean charges of an element differed by 0.01 e in the median, and by about 0.3 e at most, in perchlorates, where our DFT code's match a calculation with all the electrons."}, "notes": ["A Bader charge is not an oxidation state: in a salt it's usually smaller, and in an alloy it also counts how the atoms share the space.", "Our own script averages the atoms' charges, and gives any maximum of the density on a bond between two like atoms of a non-metal or metalloid to those atoms.", "Electrons between the atoms, as in an electride, count as an atom's unless the density has a maximum there.", "The values leave out spin–orbit coupling.", "The remaining notes are on the crystal's structure and ground state.", "r²SCAN puts the magnetic metals Cr, Fe and Co too low in energy beside many of their compounds, so one that has been made can seem unstable, most of all where that element is among its competing phases.", "r²SCAN can give a metal moments that are too large, or that the real one lacks, and can choose the wrong order."], "structure": {"cell": {"a": 4.856, "c": 13.283}, "sites": [["Zr", "6c", 0, 0, 0.3871], ["Co", "9d", 0.5, 0, 0.5], ["Pt", "3a", 0, 0, 0]], "relaxed_in": "r²SCAN", "starting_structure": "a calculated one from the Alexandria database"}, "values": {"mean_charges_e": {"Zr": 1.5, "Co": -0.42, "Pt": -1.75}, "mean_basin_volumes_Å3": {"Zr": 13.9, "Co": 13.6, "Pt": 21.8}}, "ground_state": {"method": "r²SCAN", "program": "our DFT code", "energy_above_hull_meV_per_atom": 83, "magnetic_order": "ferromagnetic"}, "run_times": {"this_property": ["Our DFT code, r²SCAN single point with Bader charges (6 atoms, 1,024 k-points, spin-polarised): 94 s on 4 vCPUs (Intel Xeon)."]}}